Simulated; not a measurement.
{"formula": "Li6O(PO4)Cl", "space_group": "F-43m", "property": "electronic permittivity and Born charges", "method": {"name": "HSE06 perturbation theory, with the ions held, on the structure from r²SCAN", "program": "dft", "known_error": "In our tests of HSE06 on 19 crystals without moments, the electronic permittivity was typically 2% from the measured one, and at worst 35% too low."}, "notes": ["The indices and the reflectance, at normal incidence, hold well below the gap and above the vibrations, and the polarisability is by Clausius and Mossotti's relation.", "Tensors have x along a and y in the plane of a and b, and a Born tensor is that of the atom at its site's listed position, with a row for each direction of the field. An element's sites are numbered in the structure's order.", "The remaining notes are on the crystal's structure and ground state.", "The gap in r²SCAN is typically 20 to 30% too narrow, by our tests."], "caution": "Some of these results are doubtful; see the notes after them.", "structure": {"cell": {"a": 8.207}, "sites": [["Li", "24f", 0.2334, 0, 0], ["P", "4c", 0.25, 0.25, 0.25], ["O", "4a", 0, 0, 0], ["O", "16e", 0.3586, 0.3586, 0.3586], ["Cl", "4d", 0.75, 0.75, 0.75]], "relaxed_in": "r²SCAN", "starting_structure": "a calculated one from the Materials Project"}, "values": {"electronic_permittivity": 2.55, "refractive_index": 1.6, "principal_refractive_indices": [1.598, 1.598, 1.598], "birefringence": 0.0, "reflectance_below_the_gap": 0.053, "electronic_polarisability_Å3_per_formula_unit": 11.3, "electronic_permittivity_tensor": [[2.55, 0, 0], [0, 2.55, 0], [0, 0, 2.55]], "born_charges_e": [{"site": "Li", "mean": 1.05, "tensor": [[0.89, 0, 0], [0, 1.13, -0.02], [0, -0.02, 1.13]]}, {"site": "P", "mean": 3.14}, {"site": "O1", "mean": -1.82}, {"site": "O2", "mean": -1.61, "tensor": [[-1.61, -0.24, -0.24], [-0.24, -1.61, -0.24], [-0.24, -0.24, -1.61]]}, {"site": "Cl", "mean": -1.18}]}, "ground_state": {"method": "r²SCAN", "program": "dft", "energy_above_hull_meV_per_atom": 5, "magnetic_order": "none"}, "notes_on_the_results": {"notes": ["The structure's stability wasn't tested in HSE06. In r²SCAN a vibration at Γ is imaginary, at 99i cm⁻¹."]}, "run_times": {"this_property": ["HSE06 single point (13 atoms, 16 k-points): 7 s on 16 vCPUs (Intel Xeon).", "HSE06 DFPT permittivity and Born charges with their ground state (13 atoms, 16 k-points, further k-points of its own for the field's response): 15 s on 16 vCPUs (Intel Xeon).", "Together these used 5.9 vCPU-minutes."]}}